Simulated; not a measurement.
{"formula": "KSrTaS4", "space_group": "P2_1/m", "property": "refractive index and optical absorption", "method": {"name": "r²SCAN+rVV10 by independent particles, moved to HSE06's gap, without excitons, local fields, phonons or spin–orbit coupling", "program": "dft", "known_error": "In our tests on 54 crystals with direct gaps over 1.2 eV, it missed the refractive index measured below the gap by 3% on average, while Abbe numbers were about a quarter too high, and absorption near the edge was often only half the measured."}, "notes": ["The onsets share the error of HSE06's gap. In our tests on 150 semiconductors to which it gave 1 to 4 eV, HSE06 missed the measured gap by 0.3 eV on average, and was up to about 1 eV too narrow in ionic ones.", "The remaining notes are on the crystal's structure and ground state.", "The gap in r²SCAN+rVV10 is typically 20 to 30% too narrow, by our tests."], "values": {"refractive_index_at_long_wavelengths": 2.15, "electronic_permittivity": 4.64, "refractive_index_at_589_nm": 2.26, "refractive_index_at_589_nm_by_polarisation": {"nearly perpendicular to the ab plane": 2.22, "along b": 2.27, "at 5° from a": 2.3}, "birefringence_at_long_wavelengths": 0.067, "birefringence_at_589_nm": 0.08, "abbe_number": 14, "onset_of_direct_absorption_at_1_per_μm_eV": 3.71, "onset_above_band_gap_eV": 0.32, "onset_of_direct_absorption_at_10_per_μm_eV": 3.87, "direct_absorption_at_589_nm_per_μm": 0, "efficiency_of_an_ideal_solar_cell_0.5_μm_thick_by_direct_absorption_percent": 0.6}, "structure": {"cell": {"a": 6.968, "b": 6.84, "c": 8.629, "beta": 107.63}, "sites": [["K", "2e", 0.2228, 0.25, 0.4331], ["Sr", "2e", 0.2708, 0.25, 0.9463], ["Ta", "2e", 0.7162, 0.25, 0.8072], ["S", "2e", 0.9049, 0.25, 0.0721], ["S", "2e", 0.9152, 0.25, 0.6425], ["S", "4f", 0.4983, 0.008, 0.2384]], "relaxed_in": "r²SCAN+rVV10", "starting_structure": "a calculated one from the Alexandria database"}, "ground_state": {"method": "r²SCAN+rVV10", "program": "dft", "energy_above_hull_meV_per_atom": 0, "magnetic_order": "none"}, "notes_on_the_results": {"notes": ["Every transition is moved up by 0.62 eV, which makes the least direct gap 3.39 eV, as in HSE06. That is also its band gap.", "The transition across r²SCAN+rVV10's least direct gap, at Γ, is forbidden or nearly so: its Kane energy 2|p|²/m is under 0.01 eV. The first transition at that point whose mean Kane energy is 1 eV or more lies 0.48 eV higher.", "Direct absorption that is under 1 per μm, but can still matter in a thick piece, begins at the least direct gap of 3.39 eV.", "Some polarisation reaches 1 per μm at 3.68 eV, and at 3.90 eV all of them do, a spread of 0.22 eV. The first polarisation lies along b and the last at 35° from a, 90° apart.", "Up to 10 eV, the mean ε₂, smoothed by 0.1 eV, has peaks of 6.7 at 4.6 eV, 6.0 at 5.3 eV, 5.2 at 7.6 eV and 4.3 at 9.4 eV."]}, "run_times": {"this_property": ["HSE06 single point with band energies (14 atoms, 24 k-points, bands at 6 k-points): 22 s on 16 vCPUs (Intel Xeon).", "r²SCAN+rVV10 single point with independent-particle optics (14 atoms, 48 k-points, 146 bands, k·p interpolation between the k-points): 3.0 min on 4 vCPUs (Intel Xeon).", "r²SCAN+rVV10 single point with independent-particle optics (14 atoms, 48 k-points, 1 k-point for the optics, 50 empty bands): 75 s on 4 vCPUs (Intel Xeon).", "Together these used 23 vCPU-minutes."]}}